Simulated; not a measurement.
{"formula": "LiBa2PuO6", "space_group": "Fm-3m", "property": "magnetic ordering temperature, exchange couplings and magnons", "method": {"name": "r²SCAN+U (U = 1 eV on Pu) fit to collinear orders' energies, with a classical Monte Carlo", "program": "The DFT code and UppASD 6.0.2", "known_error": "Our tests had too few crystals with such spins to give its error."}, "notes": ["These values belong to the calculated collinear order, which may well not be the real one, and another order would have others.", "The couplings are from the energies of collinear orders, with the relaxed crystal held. 10 runs were made, in cells of up to 40 atoms. The k-meshes have 16 to 36 points.", "The Curie–Weiss temperature is much rougher than an ordering temperature, and can have the wrong sign where couplings compete.", "With the same couplings, quantum spins S would have mean-field and Curie–Weiss temperatures (S + 1)/S times as large as these classical ones.", "With a U the couplings and magnons may still be too strong. Classical spins order too low, which can hide that in the temperature.", "The remaining notes are on the crystal's structure and ground state.", "With spin–orbit coupling a gap in r²SCAN+U is usually too narrow, so it needn't be nearer the real one than the gap without.", "r²SCAN+U can choose the wrong magnetic order, or give one to a crystal that really has none."], "caution": "Some of these results are doubtful; see the notes after them.", "values": {"neel_temperature_K": null}, "structure": {"cell": {"a": 8.343}, "sites": [["Li", "4a", 0, 0, 0], ["Ba", "8c", 0.25, 0.25, 0.25], ["Pu", "4b", 0.5, 0.5, 0.5], ["O", "24e", 0.2605, 0, 0]], "relaxed_in": "r²SCAN+U (U = 1 eV on Pu)", "starting_structure": "a calculated one from the Alexandria database"}, "ground_state": {"method": "r²SCAN+U", "program": "dft", "energy_above_hull_meV_per_atom": 0, "magnetic_order": "antiferromagnetic"}, "notes_on_the_results": {"notes": ["Because of the f moments of Pu, none of the figures below is given as a value.", "They are fitted to E = −Σ J e·e over pairs of unit vectors, so a positive J favours parallel spins. There are 2 couplings, out to 8.3 Å, which take in those of longer bonds. The fit misses the energies by 0.00 meV per spin, where those energies span 1.6 meV per spin. The spins are Pu 1.0 μB, by the orders' net moments. Spin–orbit coupling is left out, and the functional describes the f moments of Pu badly, so what follows may be far from the truth.", "The chief couplings in meV, each with the first atom's number of such neighbours and how their spins lie: Pu–Pu −0.20 (12 at 5.90 Å, 67% opposed), −0.01 (6 at 8.34 Å, parallel).", "All of one atom's couplings add up to: Pu +0.73 meV. In such a sum each counts as positive where it favours this order. In the model, parallel spins lie 1.6 meV per spin above this order, with the structure held.", "Cooled in UppASD, the model ends in another collinear order, 0.02 meV per spin below this order. That gain is 5.0% of the cooled state's energy. In that state the Pu–Pu pairs at 5.90 Å that are opposed in this order have a mean cosine of −0.50, and the Pu–Pu pairs at 5.90 Å that are parallel in this order have a mean cosine of 0.00.", "In a classical Monte Carlo (UppASD) the cooled state orders at 1.1 K, against 3.0 K in mean field. That state isn't the collinear order that was calculated. The Curie–Weiss temperature is −9.3 K for these classical spins.", "The remaining notes are on the crystal's structure and ground state.", "The crystal's relaxation began in space group C2/m with 10 atoms in the primitive cell, and ended within 0.03 Å of the higher symmetry of space group Fm-3m.", "The ground state's moments on plutonium are the spins alone, without the orbital moments that spin–orbit coupling brings. The real moments on plutonium, and their order, may be quite different, or they may vanish."]}, "run_times": {"this_property": ["r²SCAN+U single point, 2 runs (20 atoms, 36 k-points, spin-polarised): 79 to 81 s each on 4 vCPUs (Intel Xeon).", "r²SCAN+U single point, 8 runs (spin-polarised): from 18 s to 55 s (both of those: 40 atoms, 18 k-points) on 16 vCPUs, summing to 4.7 min.", "UppASD, classical Heisenberg Monte Carlo temperature scan with the model's ground state (2 spins and 18 couplings per cell, supercells of some thousands of spins): 29 s on 16 vCPUs (AMD EPYC).", "Together these used 93 vCPU-minutes."]}}